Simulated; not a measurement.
{"material": "amorphous SiO₂/largely crystalline HfO₂ with an oxide layer of 50% Be and 50% Y", "family": "dipole layers between amorphous silica and largely crystalline hafnia", "design": {"dopant": "Be", "codopant": "Y", "share": 50}, "added_cations_1e14_per_cm2": {"Be": 3.63, "Y": 3.63}, "method": "Learned potentials made this structure. NEP89 quenched the two films, and PET-MAD relaxed them, and then, with every mass set to 25 u, melted the middle of the stack at 5000 K, held it at 3200 K for 4.5 ps, cooled it to 1400 K in 9 ps and then to 100 K, and relaxed it. r²SCAN at 500 eV (PAW, Γ point, dipole correction) then relaxed it for up to 12 steps, towards 0.12 eV/Å. Atoms tagged 0 stayed where the potentials put them, and those tagged 2 moved as one body. The undoped stacks' and crystalline oxides' values were calculated beforehand in the DFT code, with the same PAW files. A threshold shift is the vacuum step of a blank, which is the same stack with a layer of HfO₂, less this stack's.", "check_against_measurements": "This method missed its check: for six elements, differences between mean shifts were 0.32 V off, where 0.25 was allowed and predicting no change gives 0.44. That supports a large change's direction, and not its size. The other quantities are unchecked. No measured shift was compared for Be. Measured with Y alone, in other stacks: −0.14 V for 0.1 nm of its oxide, and −0.22 V for 0.7 nm (Zheng et al., IEEE Transactions on Electron Devices, 2022).", "limits": "There is no silicon channel, gate metal or fixed charge, and the layer was put at the interface by hand. The potentials have no explicit long-range electrostatics. PET-MAD's energies favour large dipoles more than r²SCAN's do, so it probably exaggerates differences between layers. The slab's free faces can set its gap. The melt's height is fixed by an assumed volume for each oxide, which the added thickness mostly repeats.", "note": "This is one small glass. Its step scatters from glass to glass by 0.6 to 1.2 V, depending on the layer, so only the mean of many is a prediction. A state's shares are as the DFT code divides it among the atoms, and another division would give other shares.", "zero_of_the_shifts": "The blank only adds HfO₂ to HfO₂, which should shift nothing, yet its vacuum step lies 0.26 ± 0.05 V from that of the stack with no layer, for an unknown cause. So the zero of these shifts is unsure by about that much, and those from the blank were mostly more negative than the measured ones. This layer's mean shift is negative from the blank and positive from the stack with no layer, so the calculation doesn't show which way it moves a threshold.", "threshold_shift_of_all_cells_V": {"mean": -0.148, "standard_error": 0.07, "cells": 128, "mean_from_the_stack_with_no_layer": 0.117}, "r2SCAN": {"vacuum_step_hafnia_less_silica_eV": -2.004, "slab_gap_eV": 4.022, "highest_filled_state_shares": {"O": 0.93, "Si": 0.03, "Hf": 0.01, "Be": 0.02, "Y": 0.02}, "lowest_empty_state_shares": {"O": 0.4, "Si": 0.0, "Hf": 0.6, "Be": 0.0, "Y": 0.0}, "threshold_shift_V": 1.457, "largest_force_left_eV_per_angstrom": 0.074, "dopants": {"Be": {"effective_coordination_number": 2.93, "oxygen_bond_angstrom": 1.552, "share_of_its_oxygens_on_Si": 0.33, "share_of_its_oxygens_on_Hf": 0.5}, "Y": {"effective_coordination_number": 4.9, "oxygen_bond_angstrom": 2.251, "share_of_its_oxygens_on_Si": 0.39, "share_of_its_oxygens_on_Hf": 0.56}}, "Si_O_Si_bridges": 44, "oxygens_on_one_Si": 8, "O_O_bonds": 0}, "structure_from_the_learned_potentials": {"cell_angstrom": [10.5, 10.5, 29.0], "elements": "O O Si Si O O O O O Si O O O Si Si Si O O Si O Si O O Si O Si O Si O O O O O O O Si Si O Si O Si Si Si O O O Si Si O Si O O O O Si O O Si O O O O O O Si O O O O O Si O Hf O O O O Hf Hf Hf O O O O O Hf O Hf O Hf O O O O Hf Hf O O Hf O O O Hf Hf Hf O O O O Hf O O Hf O O Hf Hf O O O O O O O O Hf O Hf O O O O Hf O O O Hf Hf O Hf O O Hf O O O O O O Be Y O O Y Be O Be Y Be O O Y", "tags": "010111000101001111101011001110110110000000100001010000011011101101010011221212221111212121112222121211121222112221121122122111121112122122211212111111111111111111", "positions_angstrom": [[4.548, 9.423, 6.505], [9.642, 3.619, 9.653], [1.286, 8.733, 9.114], [1.564, 1.884, 10.156], [3.72, 2.152, 13.702], [2.988, 1.119, 10.536], [8.358, 1.677, 8.676], [8.595, 7.397, 7.969], [8.01, 4.345, 7.781], [4.296, 6.678, 10.453], [7.079, 8.586, 6.016], [0.644, 1.246, 11.367], [4.397, 6.359, 8.892], [4.321, 5.8, 7.396], [5.916, 9.189, 11.497], [4.261, 1.971, 15.24], [9.092, 8.56, 10.23], [6.803, 5.929, 13.653], [9.396, 4.72, 10.836], [0.946, 1.65, 8.658], [9.391, 7.272, 9.346], [2.76, 8.645, 8.427], [5.818, 1.415, 9.851], [3.906, 3.446, 12.743], [8.089, 6.135, 5.79], [7.242, 4.876, 6.436], [7.097, 10.053, 10.681], [4.319, 1.946, 10.058], [5.104, 10.141, 12.459], [6.336, 0.711, 5.534], [4.836, 8.225, 10.684], [2.769, 6.138, 10.809], [6.229, 2.314, 7.573], [0.623, 0.361, 16.062], [0.344, 5.192, 11.453], [0.662, 1.818, 7.047], [0.393, 9.435, 6.44], [3.767, 2.085, 8.507], [6.037, 2.273, 5.975], [2.039, 2.406, 6.471], [8.977, 3.139, 8.244], [6.831, 1.205, 8.574], [0.626, 10.174, 11.85], [0.237, 0.528, 6.141], [6.647, 10.227, 7.952], [4.456, 2.57, 5.834], [3.451, 2.866, 7.09], [8.31, 9.235, 11.421], [1.895, 8.942, 5.998], [1.881, 4.807, 11.213], [9.952, 2.892, 6.962], [6.951, 3.549, 5.464], [3.434, 4.455, 7.372], [9.718, 8.455, 5.846], [8.378, 7.651, 6.382], [4.482, 3.064, 11.263], [1.868, 3.499, 10.22], [3.227, 8.516, 6.853], [9.535, 9.908, 12.276], [8.416, 4.348, 12.011], [1.495, 9.616, 13.13], [3.613, 6.975, 6.525], [3.937, 3.429, 19.17], [5.276, 5.837, 11.427], [6.135, 9.835, 6.455], [8.785, 6.006, 10.077], [0.512, 7.299, 9.291], [7.196, 8.356, 12.267], [0.296, 9.447, 8.053], [5.799, 5.492, 6.83], [5.322, 6.038, 13.041], [1.271, 9.4, 10.57], [1.469, 0.082, 22.007], [5.304, 8.836, 21.527], [9.217, 7.09, 19.517], [0.101, 0.086, 23.479], [1.252, 7.06, 19.885], [9.306, 1.832, 23.107], [1.468, 7.082, 22.005], [9.306, 8.83, 23.109], [4.833, 4.508, 13.61], [7.88, 3.043, 16.424], [3.581, 3.006, 16.266], [9.105, 9.376, 18.156], [5.349, 7.085, 23.485], [7.695, 6.957, 18.159], [8.161, 0.082, 23.535], [5.048, 5.27, 19.306], [2.581, 1.832, 21.723], [10.361, 5.335, 19.38], [1.663, 1.648, 17.909], [6.302, 1.798, 17.941], [0.102, 7.085, 23.48], [8.161, 3.582, 23.534], [4.053, 8.831, 23.11], [6.718, 7.082, 22.012], [3.642, 5.45, 17.716], [0.054, 5.338, 21.522], [2.43, 10.119, 16.975], [7.829, 1.832, 21.723], [3.933, 7.05, 19.703], [1.091, 5.632, 17.691], [7.873, 3.409, 18.377], [1.469, 3.582, 22.006], [5.001, 8.834, 19.332], [8.16, 7.081, 23.536], [5.35, 0.084, 23.484], [7.83, 5.333, 21.722], [3.865, 0.432, 15.64], [4.99, 1.775, 19.455], [7.832, 8.831, 21.723], [5.35, 3.584, 23.486], [4.053, 5.332, 23.112], [8.66, 4.801, 14.641], [1.329, 3.703, 19.672], [4.054, 1.831, 23.112], [7.49, 0.066, 18.129], [6.422, 6.96, 19.85], [0.054, 8.836, 21.523], [5.303, 5.337, 21.528], [0.024, 7.784, 14.777], [0.101, 3.583, 23.478], [2.908, 3.583, 23.534], [6.488, 8.74, 17.976], [8.939, 5.179, 17.864], [0.193, 1.938, 19.413], [6.444, 3.629, 19.873], [6.718, 0.081, 22.012], [6.417, 0.046, 19.918], [8.929, 1.526, 18.545], [6.417, 5.283, 17.721], [2.909, 0.082, 23.534], [2.554, 7.074, 18.233], [0.054, 1.837, 21.521], [2.582, 8.832, 21.719], [0.848, 0.066, 19.921], [9.305, 5.332, 23.108], [6.717, 3.582, 22.012], [5.302, 1.837, 21.528], [2.341, 3.768, 17.645], [2.333, 8.808, 15.425], [2.908, 7.082, 23.533], [10.496, 8.749, 19.433], [2.581, 5.332, 21.721], [3.751, 8.587, 17.665], [5.856, 2.268, 15.198], [7.695, 0.304, 16.144], [4.475, 7.289, 13.566], [8.487, 7.354, 16.396], [8.103, 5.126, 13.255], [10.028, 5.788, 15.831], [2.502, 4.228, 12.595], [0.699, 3.384, 16.455], [9.408, 9.324, 15.87], [7.066, 1.759, 16.053], [3.931, 0.156, 19.035], [1.19, 8.644, 14.395], [3.76, 9.342, 13.851], [0.764, 1.848, 16.524], [9.356, 3.605, 19.766], [1.175, 8.652, 17.824], [6.602, 4.478, 15.427]]}, "structure_after_r2SCAN": {"cell_angstrom": [10.5, 10.5, 29.0], "elements": "O O Si Si O O O O O Si O O O Si Si Si O O Si O Si O O Si O Si O Si O O O O O O O Si Si O Si O Si Si Si O O O Si Si O Si O O O O Si O O Si O O O O O O Si O O O O O Si O Hf O O O O Hf Hf Hf O O O O O Hf O Hf O Hf O O O O Hf Hf O O Hf O O O Hf Hf Hf O O O O Hf O O Hf O O Hf Hf O O O O O O O O Hf O Hf O O O O Hf O O O Hf Hf O Hf O O Hf O O O O O O Be Y O O Y Be O Be Y Be O O Y", "tags": "010111000101001111101011001110110110000000100001010000011011101101010011221212221111212121112222121211121222112221121122122111121112122122211212111111111111111111", "positions_angstrom": [[4.548, 9.423, 6.505], [9.673, 3.636, 9.62], [1.286, 8.733, 9.114], [1.564, 1.838, 10.158], [3.548, 2.019, 13.668], [2.986, 1.051, 10.499], [8.358, 1.677, 8.676], [8.595, 7.397, 7.969], [8.01, 4.345, 7.781], [4.312, 6.61, 10.467], [7.079, 8.586, 6.016], [0.652, 1.21, 11.384], [4.397, 6.359, 8.892], [4.321, 5.8, 7.396], [5.911, 9.112, 11.594], [4.11, 1.716, 15.178], [9.061, 8.583, 10.2], [6.796, 5.746, 13.641], [9.406, 4.715, 10.809], [0.946, 1.65, 8.658], [9.39, 7.28, 9.346], [2.76, 8.645, 8.427], [5.823, 1.408, 9.852], [3.821, 3.321, 12.749], [8.089, 6.135, 5.79], [7.242, 4.876, 6.436], [7.035, 10.015, 10.753], [4.31, 1.902, 10.045], [5.101, 10.016, 12.604], [6.336, 0.711, 5.534], [4.83, 8.149, 10.774], [2.784, 6.082, 10.82], [6.229, 2.314, 7.573], [0.464, 0.002, 15.987], [0.351, 5.189, 11.424], [0.662, 1.818, 7.047], [0.393, 9.435, 6.44], [3.767, 2.085, 8.507], [6.037, 2.273, 5.975], [2.039, 2.406, 6.471], [8.977, 3.139, 8.244], [6.831, 1.205, 8.574], [0.599, 10.131, 11.856], [0.237, 0.528, 6.141], [6.647, 10.227, 7.952], [4.456, 2.57, 5.834], [3.451, 2.866, 7.09], [8.287, 9.203, 11.427], [1.895, 8.942, 5.998], [1.88, 4.767, 11.216], [9.952, 2.892, 6.962], [6.951, 3.549, 5.464], [3.434, 4.455, 7.372], [9.718, 8.455, 5.846], [8.378, 7.651, 6.382], [4.43, 2.987, 11.28], [1.875, 3.449, 10.245], [3.227, 8.516, 6.853], [9.508, 9.886, 12.271], [8.434, 4.266, 11.961], [1.429, 9.486, 13.122], [3.613, 6.975, 6.525], [3.711, 3.06, 19.124], [5.295, 5.713, 11.394], [6.135, 9.835, 6.455], [8.785, 6.023, 10.1], [0.512, 7.299, 9.291], [7.225, 8.282, 12.3], [0.296, 9.447, 8.053], [5.799, 5.492, 6.83], [5.325, 5.855, 13.012], [1.267, 9.388, 10.57], [1.196, -0.294, 21.924], [5.031, 8.46, 21.445], [9.0, 6.736, 19.415], [-0.172, -0.29, 23.397], [1.018, 6.689, 19.811], [9.033, 1.455, 23.024], [1.195, 6.706, 21.923], [9.033, 8.454, 23.027], [4.821, 4.331, 13.593], [7.739, 2.666, 16.346], [3.464, 2.727, 16.246], [8.915, 9.07, 18.081], [5.076, 6.709, 23.403], [7.5, 6.581, 18.059], [7.888, -0.295, 23.452], [4.836, 4.9, 19.226], [2.308, 1.456, 21.64], [10.141, 4.975, 19.29], [1.474, 1.279, 17.852], [6.098, 1.46, 17.88], [-0.172, 6.708, 23.398], [7.888, 3.206, 23.451], [3.78, 8.454, 23.028], [6.444, 6.706, 21.929], [3.446, 5.095, 17.68], [-0.22, 4.962, 21.44], [2.303, 9.792, 16.94], [7.556, 1.456, 21.641], [3.714, 6.692, 19.66], [0.9, 5.284, 17.62], [7.658, 3.043, 18.293], [1.195, 3.206, 21.923], [4.813, 8.447, 19.234], [7.887, 6.705, 23.454], [5.076, -0.292, 23.402], [7.557, 4.957, 21.64], [3.698, 0.183, 15.577], [4.763, 1.406, 19.36], [7.558, 8.455, 21.641], [5.076, 3.208, 23.403], [3.78, 4.955, 23.029], [8.592, 4.488, 14.604], [1.095, 3.336, 19.602], [3.781, 1.454, 23.03], [7.269, -0.283, 18.028], [6.199, 6.588, 19.751], [-0.219, 8.46, 21.44], [5.03, 4.96, 21.446], [-0.085, 7.564, 14.688], [-0.172, 3.207, 23.396], [2.635, 3.207, 23.451], [6.315, 8.367, 17.891], [8.745, 4.816, 17.77], [-0.03, 1.57, 19.33], [6.216, 3.27, 19.798], [6.445, -0.295, 21.93], [6.162, -0.331, 19.826], [8.698, 1.16, 18.494], [6.224, 4.902, 17.626], [2.636, -0.295, 23.452], [2.362, 6.721, 18.182], [-0.22, 1.461, 21.438], [2.309, 8.456, 21.637], [0.617, -0.296, 19.851], [9.032, 4.956, 23.025], [6.444, 3.206, 21.929], [5.029, 1.461, 21.445], [2.152, 3.412, 17.587], [2.238, 8.515, 15.368], [2.635, 6.706, 23.45], [10.286, 8.395, 19.336], [2.308, 4.956, 21.639], [3.59, 8.196, 17.59], [5.71, 1.977, 15.097], [7.47, -0.045, 16.052], [4.449, 7.074, 13.546], [8.373, 7.031, 16.344], [8.075, 4.935, 13.24], [9.936, 5.527, 15.761], [2.467, 4.196, 12.622], [0.555, 3.011, 16.372], [9.229, 9.023, 15.776], [6.921, 1.42, 15.904], [3.705, -0.2, 18.862], [1.074, 8.472, 14.355], [3.659, 9.08, 13.806], [0.611, 1.479, 16.447], [9.131, 3.245, 19.678], [1.017, 8.323, 17.771], [6.535, 4.164, 15.34]]}, "run_times": ["melt and quench of 2 cells with the learned potential PET-MAD, 64 runs (162 atoms): 2,547 to 5,842 s each on 4 vCPUs (AMD EPYC, Intel Xeon).", "r²SCAN relaxation, 128 runs (162 atoms): 96 to 943 s each on 16 vCPUs (AMD EPYC, Intel Xeon).", "HSE06 single point, 4 runs (162 atoms): 410 to 901 s each on 16 vCPUs (AMD EPYC, Intel Xeon)."]}